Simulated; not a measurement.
{"formula": "Sr2Pd2Al3", "space_group": "C2/m", "property": "optical response and colour of a metal", "method": {"name": "r²SCAN", "program": "dft", "known_error": "In our tests on 21 metals, its reflectance near 633 nm missed the measured one by 4 percentage points in the median, but by 19 to 28 in copper, TiN and AuAl₂, and in an earlier test by 38 in VN."}, "notes": ["The spectrum is that of independent particles, without local fields or spin–orbit coupling. The free electrons' damping isn't calculated, but taken as 0.1 eV. The transitions between bands are smeared by 0.1 eV, and their lifetimes, which would smooth peaks and dips, are left out.", "A reflectance is a flat surface's at normal incidence, and the colour is that of its mirror reflection in daylight. They and ε are means over polarisations. The film is free-standing and has that mean ε, and the sunlight is AM1.5G. The sphere is far smaller than the wavelength, and a value for a range is a mean over photon energy.", "The lowest plasmon is taken as the first energy at which ε₁ rises through zero with an ε₂ under 2, or under 5 if that zero is sharp. The strongest peak of energy loss can lie far higher. Over 8 eV ε₁ often grazes zero, so the plasmon can be many eV wide, and another zero could have counted. Its energy hasn't been tested against measurement."], "structure": {"cell": {"a": 11.438, "b": 4.211, "c": 7.643, "beta": 120.85}, "sites": [["Sr", "4i", 0.3652, 0, 0.2366], ["Pd", "4i", 0.3743, 0, 0.7938], ["Al", "2a", 0, 0, 0], ["Al", "4i", 0.1597, 0, 0.4319]], "relaxed_in": "r²SCAN", "starting_structure": "a calculated one from the Alexandria database"}, "values": {"unscreened_plasma_energy_of_free_electrons_eV": 4.06, "least_unscreened_plasma_energy_over_polarisations_eV": 3.01, "polarisation_of_plasmon_and_onset": "in the direction in which the crystal conducts best", "lowest_plasmon_eV": 12.36, "interband_onset_eV": null, "reflectance_percent": {"450 nm": 44, "550 nm": 45, "633 nm": 55, "650 nm": 56}, "permittivity_at_633_nm": {"ε1": -5.0, "ε2": 10}, "interband_ε2": {"0.5 eV": 50, "0.75 eV": 39, "1 eV": 29, "1.25 eV": 19, "1.5 eV": 15, "2 eV": 9.5, "3 eV": 8.3, "5 eV": 4.6}, "plasmonic_quality_−ε1/ε2_at_633_nm": 0.49, "colour_CIELAB": {"L*": 74, "a*": 4, "b*": 3, "C*": 5}, "sunlight_absorbed_by_an_opaque_piece_percent": 42, "daylight_through_a_10_nm_film_percent": 41, "width_of_hyperbolic_range_eV": 0.0, "absorption_of_a_small_sphere_in_water_um2_per_um3": {"400 to 700 nm": 26, "700 to 1350 nm": 7.2}, "mean_interband_ε2_from_800_to_2500_nm": 29}, "ground_state": {"method": "r²SCAN", "program": "dft", "energy_above_hull_meV_per_atom": 8, "magnetic_order": "none"}, "notes_on_the_results": {"notes": ["The free electrons' plasma energy is 4.06 eV (5.1 along b, 3.8 at 42° from c and 3.0 at 11° from a). The plasmon is given for light polarised in the direction in which the crystal conducts best. With the transitions between bands, the lowest plasmon lies at 12.36 eV, where that polarisation's ε₁ rises through zero and ε₂, with the free electrons' part, is 0.79.", "For light polarised in the direction in which the crystal conducts best, the ε₂ of the transitions between bands is already over 1 at 0.3 eV, the lowest energy that is looked at, so no onset is given. A clear window, in which it stays under 1 just above the plasmon, is looked for only where the plasmon lies under 5 eV.", "At 633 nm, by axis, ε is −8.7 + 11i along b, −3.4 + 11i at 53° from a and −2.9 + 8.8i at 23° from c. Depending on the polarisation, the reflectance runs from 48 to 64%, a contrast of 16 points.", "The absorption of a small sphere of it in water has no strong, clear peak between 0.5 and 5 eV, but rises to 90 μm² per μm³ by 5 eV. The sphere's plasmon needs ε₁ near −3.5 and a small ε₂.", "From 2.13 eV to 6.48 eV, ε₁ is negative for one polarisation and positive for another, and that is the widest of several such stretches. But to count as hyperbolic it has to be larger in size than ε₂ in both, and no such range is 0.05 eV wide. Within that stretch it comes nearest at 3.20 eV, where ε is −3.1 + 10i at 51° from a and 2.4 + 7.2i at 20° from c."]}, "run_times": {"this_property": ["r²SCAN single point with independent-particle optics (7 atoms, 400 k-points, 200-point k-mesh for the optics, 99 bands, k·p interpolation between the k-points): 91 s on 4 vCPUs (AMD EPYC)."]}}